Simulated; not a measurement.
{"series": "dissociative adsorption, as the reaction changes (crystal: Si; face: (001)-2×1; cover of the other sites: none; a guest atom: with one Ge atom just under the site; at the two atoms of one dimer (bare Si and bare Si))", "what_changes": "the reaction", "about": "These values are gathered from the members' own records, and the series may have further members that aren't given here. A pair of members is compared in the methods that have both. The methods disagree on it if two put it in opposite orders, each by more than any stated margin, and it's otherwise too close to tell if one is within that margin. Signs are counted likewise. A percentage is null where the mean size is within the margin. Agreement between methods doesn't show that they're right.", "quantities": [{"quantity": "the barrier from the lowest earlier minimum on the surface to the saddle, in eV", "methods_and_checks": ["Plane-wave PAW DFT on slabs in the DFT code, with no zero-point terms. A learned potential proposed the structures, r²SCAN+rVV10 converged them, and any other method is a single point on those. This sort of step missed our check against measurements. Against 3 measured activation energies of hydrides' and HCl's sticking on Si(001) and Ge(001), with zero-point terms added and the lowest of our mechanisms for each, r²SCAN+rVV10 was off by 0.33 eV on average (98% of their mean size), and too low in each. On the same structures the error was 0.26 eV (77%) in HSE06-D3(BJ), 0.21 eV (62%) in rev-vdW-DF2, 0.19 eV (57%) in RPBE. An apparent activation energy of sticking is only a rough measure of the saddle's energy from the gas. RPBE has no dispersion term, so can put a state that dispersion binds, as it does a large adsorbed molecule, far too high. The methods' agreement is therefore also counted without it."], "members": [{"member": "AsH₃(g) → AsH₂* + H*", "r²SCAN+rVV10": 0.58, "HSE06-D3(BJ)": 0.65, "rev-vdW-DF2": 0.57, "RPBE": 0.54}, {"member": "BH₃(g) → BH₂* + H*", "note": "Its own record lists a doubt. In its lowest product a fragment is also bonded to a further atom of the surface, and other members may have missed such a form.", "r²SCAN+rVV10": 0.07, "HSE06-D3(BJ)": 0.07, "rev-vdW-DF2": 0.06, "RPBE": 0.07}, {"member": "GeH₄(g) → GeH₃* + H*", "r²SCAN+rVV10": 0.32, "HSE06-D3(BJ)": 0.33, "rev-vdW-DF2": 0.35, "RPBE": 0.34}, {"member": "PH₃(g) → PH₂* + H*", "r²SCAN+rVV10": 0.71, "HSE06-D3(BJ)": 0.8, "rev-vdW-DF2": 0.7, "RPBE": 0.67}, {"member": "SiH₂Cl₂(g) → SiHCl₂* + H*", "note": "Its own record lists a doubt.", "r²SCAN+rVV10": 0.2, "HSE06-D3(BJ)": 0.23, "rev-vdW-DF2": 0.29, "RPBE": 0.18}, {"member": "SiH₃CH₃(g) → SiH₂CH₃* + H*", "r²SCAN+rVV10": 0.33, "HSE06-D3(BJ)": 0.39, "rev-vdW-DF2": 0.4, "RPBE": 0.21}, {"member": "SiH₄(g) → SiH₃* + H*", "r²SCAN+rVV10": 0.23, "HSE06-D3(BJ)": 0.26, "rev-vdW-DF2": 0.31, "RPBE": 0.29}, {"member": "Si₂H₆(g) → Si₂H₅* + H*", "r²SCAN+rVV10": 0.16, "HSE06-D3(BJ)": 0.22, "rev-vdW-DF2": 0.24, "RPBE": 0.16}], "agreement": {"margin": 0.03, "all methods but RPBE": {"on_each_member's_sign": {"agree": 8, "disagree": 0}, "on_each_pair's_order": {"agree": 25, "disagree": 0, "too_close_to_tell": 3}}, "all methods": {"on_each_member's_sign": {"agree": 8, "disagree": 0}, "on_each_pair's_order": {"agree": 23, "disagree": 2, "too_close_to_tell": 3}}, "HSE06-D3(BJ) against r²SCAN+rVV10": {"on_each_member's_sign": {"agree": 8, "disagree": 0}, "on_each_pair's_order": {"agree": 25, "disagree": 0, "too_close_to_tell": 3}, "mean_difference": 0.0438, "mean_absolute_difference_as_percent_of_the_mean_size": 13.5, "mean_absolute_difference_in_changes_between_members_as_percent_of_their_mean_size": 14.9}, "rev-vdW-DF2 against r²SCAN+rVV10": {"on_each_member's_sign": {"agree": 8, "disagree": 0}, "on_each_pair's_order": {"agree": 26, "disagree": 0, "too_close_to_tell": 2}, "mean_difference": 0.04, "mean_absolute_difference_as_percent_of_the_mean_size": 14.6, "mean_absolute_difference_in_changes_between_members_as_percent_of_their_mean_size": 20.7}, "RPBE against r²SCAN+rVV10": {"on_each_member's_sign": {"agree": 8, "disagree": 0}, "on_each_pair's_order": {"agree": 23, "disagree": 1, "too_close_to_tell": 4}, "mean_difference": -0.0175, "mean_absolute_difference_as_percent_of_the_mean_size": 11.5, "mean_absolute_difference_in_changes_between_members_as_percent_of_their_mean_size": 24.1}}}, {"quantity": "the largest rise on the whole way from the reactants to the products, any desorption included, in eV", "methods_and_checks": ["Plane-wave PAW DFT on slabs in the DFT code, with no zero-point terms. A learned potential proposed the structures, r²SCAN+rVV10 converged them, and any other method is a single point on those. This sort of step missed our check against measurements. Against 3 measured activation energies of hydrides' and HCl's sticking on Si(001) and Ge(001), with zero-point terms added and the lowest of our mechanisms for each, r²SCAN+rVV10 was off by 0.33 eV on average (98% of their mean size), and too low in each. On the same structures the error was 0.26 eV (77%) in HSE06-D3(BJ), 0.21 eV (62%) in rev-vdW-DF2, 0.19 eV (57%) in RPBE. An apparent activation energy of sticking is only a rough measure of the saddle's energy from the gas. RPBE has no dispersion term, so can put a state that dispersion binds, as it does a large adsorbed molecule, far too high. The methods' agreement is therefore also counted without it."], "members": [{"member": "AsH₃(g) → AsH₂* + H*", "r²SCAN+rVV10": 0.58, "HSE06-D3(BJ)": 0.65, "rev-vdW-DF2": 0.57, "RPBE": 0.54}, {"member": "BH₃(g) → BH₂* + H*", "note": "Its own record lists a doubt. In its lowest product a fragment is also bonded to a further atom of the surface, and other members may have missed such a form.", "r²SCAN+rVV10": 0.07, "HSE06-D3(BJ)": 0.07, "rev-vdW-DF2": 0.06, "RPBE": 0.07}, {"member": "GeH₄(g) → GeH₃* + H*", "r²SCAN+rVV10": 0.32, "HSE06-D3(BJ)": 0.33, "rev-vdW-DF2": 0.35, "RPBE": 0.34}, {"member": "PH₃(g) → PH₂* + H*", "r²SCAN+rVV10": 0.71, "HSE06-D3(BJ)": 0.8, "rev-vdW-DF2": 0.7, "RPBE": 0.67}, {"member": "SiH₂Cl₂(g) → SiHCl₂* + H*", "note": "Its own record lists a doubt.", "r²SCAN+rVV10": 0.2, "HSE06-D3(BJ)": 0.23, "rev-vdW-DF2": 0.29, "RPBE": 0.36}, {"member": "SiH₃CH₃(g) → SiH₂CH₃* + H*", "r²SCAN+rVV10": 0.33, "HSE06-D3(BJ)": 0.39, "rev-vdW-DF2": 0.4, "RPBE": 0.28}, {"member": "SiH₄(g) → SiH₃* + H*", "r²SCAN+rVV10": 0.23, "HSE06-D3(BJ)": 0.26, "rev-vdW-DF2": 0.31, "RPBE": 0.29}, {"member": "Si₂H₆(g) → Si₂H₅* + H*", "r²SCAN+rVV10": 0.16, "HSE06-D3(BJ)": 0.22, "rev-vdW-DF2": 0.24, "RPBE": 0.3}], "agreement": {"margin": 0.03, "all methods but RPBE": {"on_each_member's_sign": {"agree": 8, "disagree": 0}, "on_each_pair's_order": {"agree": 25, "disagree": 0, "too_close_to_tell": 3}}, "all methods": {"on_each_member's_sign": {"agree": 8, "disagree": 0}, "on_each_pair's_order": {"agree": 20, "disagree": 2, "too_close_to_tell": 6}}, "HSE06-D3(BJ) against r²SCAN+rVV10": {"on_each_member's_sign": {"agree": 8, "disagree": 0}, "on_each_pair's_order": {"agree": 25, "disagree": 0, "too_close_to_tell": 3}, "mean_difference": 0.0438, "mean_absolute_difference_as_percent_of_the_mean_size": 13.5, "mean_absolute_difference_in_changes_between_members_as_percent_of_their_mean_size": 14.9}, "rev-vdW-DF2 against r²SCAN+rVV10": {"on_each_member's_sign": {"agree": 8, "disagree": 0}, "on_each_pair's_order": {"agree": 26, "disagree": 0, "too_close_to_tell": 2}, "mean_difference": 0.04, "mean_absolute_difference_as_percent_of_the_mean_size": 14.6, "mean_absolute_difference_in_changes_between_members_as_percent_of_their_mean_size": 20.7}, "RPBE against r²SCAN+rVV10": {"on_each_member's_sign": {"agree": 8, "disagree": 0}, "on_each_pair's_order": {"agree": 21, "disagree": 1, "too_close_to_tell": 6}, "mean_difference": 0.0313, "mean_absolute_difference_as_percent_of_the_mean_size": 19.6, "mean_absolute_difference_in_changes_between_members_as_percent_of_their_mean_size": 38.1}}}, {"quantity": "the saddle's energy from the gas, in eV", "methods_and_checks": ["Plane-wave PAW DFT on slabs in the DFT code, with no zero-point terms. A learned potential proposed the structures, r²SCAN+rVV10 converged them, and any other method is a single point on those. This sort of step missed our check against measurements. Against 3 measured activation energies of hydrides' and HCl's sticking on Si(001) and Ge(001), with zero-point terms added and the lowest of our mechanisms for each, r²SCAN+rVV10 was off by 0.33 eV on average (98% of their mean size), and too low in each. On the same structures the error was 0.26 eV (77%) in HSE06-D3(BJ), 0.21 eV (62%) in rev-vdW-DF2, 0.19 eV (57%) in RPBE. An apparent activation energy of sticking is only a rough measure of the saddle's energy from the gas. RPBE has no dispersion term, so can put a state that dispersion binds, as it does a large adsorbed molecule, far too high. The methods' agreement is therefore also counted without it."], "members": [{"member": "AsH₃(g) → AsH₂* + H*", "r²SCAN+rVV10": -0.45, "HSE06-D3(BJ)": -0.57, "rev-vdW-DF2": -0.31, "RPBE": 0.09}, {"member": "BH₃(g) → BH₂* + H*", "note": "Its own record lists a doubt. In its lowest product a fragment is also bonded to a further atom of the surface, and other members may have missed such a form.", "r²SCAN+rVV10": -2.13, "HSE06-D3(BJ)": -2.07, "rev-vdW-DF2": -1.88, "RPBE": -1.56}, {"member": "GeH₄(g) → GeH₃* + H*", "r²SCAN+rVV10": -0.15, "HSE06-D3(BJ)": -0.22, "rev-vdW-DF2": -0.07, "RPBE": 0.29}, {"member": "PH₃(g) → PH₂* + H*", "r²SCAN+rVV10": -0.6, "HSE06-D3(BJ)": -0.65, "rev-vdW-DF2": -0.46, "RPBE": -0.05}, {"member": "SiH₂Cl₂(g) → SiHCl₂* + H*", "note": "Its own record lists a doubt.", "r²SCAN+rVV10": -0.26, "HSE06-D3(BJ)": -0.39, "rev-vdW-DF2": -0.17, "RPBE": 0.36}, {"member": "SiH₃CH₃(g) → SiH₂CH₃* + H*", "r²SCAN+rVV10": -0.29, "HSE06-D3(BJ)": -0.36, "rev-vdW-DF2": -0.16, "RPBE": 0.28}, {"member": "SiH₄(g) → SiH₃* + H*", "r²SCAN+rVV10": -0.19, "HSE06-D3(BJ)": -0.25, "rev-vdW-DF2": -0.06, "RPBE": 0.29}, {"member": "Si₂H₆(g) → Si₂H₅* + H*", "r²SCAN+rVV10": -0.48, "HSE06-D3(BJ)": -0.62, "rev-vdW-DF2": -0.36, "RPBE": 0.3}], "agreement": {"margin": 0.03, "all methods but RPBE": {"on_each_member's_sign": {"agree": 8, "disagree": 0}, "on_each_pair's_order": {"agree": 24, "disagree": 0, "too_close_to_tell": 4}}, "all methods": {"on_each_member's_sign": {"agree": 2, "disagree": 6}, "on_each_pair's_order": {"agree": 17, "disagree": 3, "too_close_to_tell": 8}}, "HSE06-D3(BJ) against r²SCAN+rVV10": {"on_each_member's_sign": {"agree": 8, "disagree": 0}, "on_each_pair's_order": {"agree": 24, "disagree": 0, "too_close_to_tell": 4}, "mean_difference": -0.0725, "mean_absolute_difference_as_percent_of_the_mean_size": 15.4, "mean_absolute_difference_in_changes_between_members_as_percent_of_their_mean_size": 11.8}, "rev-vdW-DF2 against r²SCAN+rVV10": {"on_each_member's_sign": {"agree": 8, "disagree": 0}, "on_each_pair's_order": {"agree": 25, "disagree": 0, "too_close_to_tell": 3}, "mean_difference": 0.135, "mean_absolute_difference_as_percent_of_the_mean_size": 23.7, "mean_absolute_difference_in_changes_between_members_as_percent_of_their_mean_size": 9.0}, "RPBE against r²SCAN+rVV10": {"on_each_member's_sign": {"agree": 2, "disagree": 6}, "on_each_pair's_order": {"agree": 18, "disagree": 2, "too_close_to_tell": 8}, "mean_difference": 0.569, "mean_absolute_difference_as_percent_of_the_mean_size": 100.0, "mean_absolute_difference_in_changes_between_members_as_percent_of_their_mean_size": 19.1}}}, {"quantity": "the adsorption energy, in eV", "methods_and_checks": ["Plane-wave PAW DFT on slabs in the DFT code, with no zero-point terms. A learned potential proposed the structures, r²SCAN+rVV10 converged them, and any other method is a single point on those. This sort of step missed our check against measurements. Against 3 measured activation energies of hydrides' and HCl's sticking on Si(001) and Ge(001), with zero-point terms added and the lowest of our mechanisms for each, r²SCAN+rVV10 was off by 0.33 eV on average (98% of their mean size), and too low in each. On the same structures the error was 0.26 eV (77%) in HSE06-D3(BJ), 0.21 eV (62%) in rev-vdW-DF2, 0.19 eV (57%) in RPBE. An apparent activation energy of sticking is only a rough measure of the saddle's energy from the gas. RPBE has no dispersion term, so can put a state that dispersion binds, as it does a large adsorbed molecule, far too high. The methods' agreement is therefore also counted without it."], "members": [{"member": "AsH₃(g) → AsH₂* + H*", "r²SCAN+rVV10": -1.03, "HSE06-D3(BJ)": -1.22, "rev-vdW-DF2": -0.88, "RPBE": -0.45}, {"member": "BH₃(g) → BH₂* + H*", "note": "Its own record lists a doubt. In its lowest product a fragment is also bonded to a further atom of the surface, and other members may have missed such a form.", "r²SCAN+rVV10": -2.19, "HSE06-D3(BJ)": -2.14, "rev-vdW-DF2": -1.94, "RPBE": -1.62}, {"member": "GeH₄(g) → GeH₃* + H*", "r²SCAN+rVV10": -0.46, "HSE06-D3(BJ)": -0.55, "rev-vdW-DF2": -0.41, "RPBE": -0.05}, {"member": "PH₃(g) → PH₂* + H*", "r²SCAN+rVV10": -1.32, "HSE06-D3(BJ)": -1.44, "rev-vdW-DF2": -1.15, "RPBE": -0.72}, {"member": "SiH₂Cl₂(g) → SiHCl₂* + H*", "note": "Its own record lists a doubt.", "r²SCAN+rVV10": -0.46, "HSE06-D3(BJ)": -0.62, "rev-vdW-DF2": -0.46, "RPBE": 0.17}, {"member": "SiH₃CH₃(g) → SiH₂CH₃* + H*", "r²SCAN+rVV10": -0.62, "HSE06-D3(BJ)": -0.75, "rev-vdW-DF2": -0.56, "RPBE": 0.07}, {"member": "SiH₄(g) → SiH₃* + H*", "r²SCAN+rVV10": -0.42, "HSE06-D3(BJ)": -0.51, "rev-vdW-DF2": -0.37, "RPBE": 0.0}, {"member": "Si₂H₆(g) → Si₂H₅* + H*", "r²SCAN+rVV10": -0.64, "HSE06-D3(BJ)": -0.84, "rev-vdW-DF2": -0.61, "RPBE": 0.14}], "agreement": {"margin": 0.03, "all methods but RPBE": {"on_each_member's_sign": {"agree": 8, "disagree": 0}, "on_each_pair's_order": {"agree": 26, "disagree": 0, "too_close_to_tell": 2}}, "all methods": {"on_each_member's_sign": {"agree": 4, "disagree": 3, "too_close_to_tell": 1}, "on_each_pair's_order": {"agree": 20, "disagree": 7, "too_close_to_tell": 1}}, "HSE06-D3(BJ) against r²SCAN+rVV10": {"on_each_member's_sign": {"agree": 8, "disagree": 0}, "on_each_pair's_order": {"agree": 26, "disagree": 0, "too_close_to_tell": 2}, "mean_difference": -0.116, "mean_absolute_difference_as_percent_of_the_mean_size": 14.4, "mean_absolute_difference_in_changes_between_members_as_percent_of_their_mean_size": 13.4}, "rev-vdW-DF2 against r²SCAN+rVV10": {"on_each_member's_sign": {"agree": 8, "disagree": 0}, "on_each_pair's_order": {"agree": 26, "disagree": 0, "too_close_to_tell": 2}, "mean_difference": 0.095, "mean_absolute_difference_as_percent_of_the_mean_size": 10.6, "mean_absolute_difference_in_changes_between_members_as_percent_of_their_mean_size": 15.0}, "RPBE against r²SCAN+rVV10": {"on_each_member's_sign": {"agree": 4, "disagree": 3, "too_close_to_tell": 1}, "on_each_pair's_order": {"agree": 20, "disagree": 5, "too_close_to_tell": 3}, "mean_difference": 0.585, "mean_absolute_difference_as_percent_of_the_mean_size": 65.5, "mean_absolute_difference_in_changes_between_members_as_percent_of_their_mean_size": 22.5}}}, {"quantity": "the reaction energy, in eV", "methods_and_checks": ["Plane-wave PAW DFT on slabs in the DFT code, with no zero-point terms. A learned potential proposed the structures, r²SCAN+rVV10 converged them, and any other method is a single point on those. This sort of step missed our check against measurements. Against 3 measured activation energies of hydrides' and HCl's sticking on Si(001) and Ge(001), with zero-point terms added and the lowest of our mechanisms for each, r²SCAN+rVV10 was off by 0.33 eV on average (98% of their mean size), and too low in each. On the same structures the error was 0.26 eV (77%) in HSE06-D3(BJ), 0.21 eV (62%) in rev-vdW-DF2, 0.19 eV (57%) in RPBE. An apparent activation energy of sticking is only a rough measure of the saddle's energy from the gas. RPBE has no dispersion term, so can put a state that dispersion binds, as it does a large adsorbed molecule, far too high. The methods' agreement is therefore also counted without it."], "members": [{"member": "AsH₃(g) → AsH₂* + H*", "r²SCAN+rVV10": -2.55, "HSE06-D3(BJ)": -2.62, "rev-vdW-DF2": -2.29, "RPBE": -1.87}, {"member": "BH₃(g) → BH₂* + H*", "note": "Its own record lists a doubt. In its lowest product a fragment is also bonded to a further atom of the surface, and other members may have missed such a form.", "r²SCAN+rVV10": -2.51, "HSE06-D3(BJ)": -2.4, "rev-vdW-DF2": -2.27, "RPBE": -1.87}, {"member": "GeH₄(g) → GeH₃* + H*", "r²SCAN+rVV10": -2.42, "HSE06-D3(BJ)": -2.47, "rev-vdW-DF2": -2.18, "RPBE": -1.81}, {"member": "PH₃(g) → PH₂* + H*", "r²SCAN+rVV10": -2.4, "HSE06-D3(BJ)": -2.44, "rev-vdW-DF2": -2.15, "RPBE": -1.75}, {"member": "SiH₂Cl₂(g) → SiHCl₂* + H*", "note": "Its own record lists a doubt. In RPBE another of its products lies lower.", "r²SCAN+rVV10": -2.49, "HSE06-D3(BJ)": -2.62, "rev-vdW-DF2": -2.27, "RPBE": -1.6}, {"member": "SiH₃CH₃(g) → SiH₂CH₃* + H*", "r²SCAN+rVV10": -2.36, "HSE06-D3(BJ)": -2.43, "rev-vdW-DF2": -2.12, "RPBE": -1.67}, {"member": "SiH₄(g) → SiH₃* + H*", "r²SCAN+rVV10": -2.29, "HSE06-D3(BJ)": -2.34, "rev-vdW-DF2": -2.04, "RPBE": -1.69}, {"member": "Si₂H₆(g) → Si₂H₅* + H*", "r²SCAN+rVV10": -2.57, "HSE06-D3(BJ)": -2.71, "rev-vdW-DF2": -2.32, "RPBE": -1.61}], "agreement": {"margin": 0.03, "all methods but RPBE": {"on_each_member's_sign": {"agree": 8, "disagree": 0}, "on_each_pair's_order": {"agree": 19, "disagree": 2, "too_close_to_tell": 7}}, "all methods": {"on_each_member's_sign": {"agree": 8, "disagree": 0}, "on_each_pair's_order": {"agree": 8, "disagree": 13, "too_close_to_tell": 7}}, "HSE06-D3(BJ) against r²SCAN+rVV10": {"on_each_member's_sign": {"agree": 8, "disagree": 0}, "on_each_pair's_order": {"agree": 20, "disagree": 2, "too_close_to_tell": 6}, "mean_difference": -0.055, "mean_absolute_difference_as_percent_of_the_mean_size": 3.4, "mean_absolute_difference_in_changes_between_members_as_percent_of_their_mean_size": 68.9}, "rev-vdW-DF2 against r²SCAN+rVV10": {"on_each_member's_sign": {"agree": 8, "disagree": 0}, "on_each_pair's_order": {"agree": 22, "disagree": 0, "too_close_to_tell": 6}, "mean_difference": 0.244, "mean_absolute_difference_as_percent_of_the_mean_size": 10.0, "mean_absolute_difference_in_changes_between_members_as_percent_of_their_mean_size": 11.2}, "RPBE against r²SCAN+rVV10": {"on_each_member's_sign": {"agree": 8, "disagree": 0}, "on_each_pair's_order": {"agree": 13, "disagree": 9, "too_close_to_tell": 6}, "mean_difference": 0.715, "mean_absolute_difference_as_percent_of_the_mean_size": 29.2, "mean_absolute_difference_in_changes_between_members_as_percent_of_their_mean_size": 123.9}}}]}